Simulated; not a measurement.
{"formula": "V2MoSe4S2", "space_group": "P3m1", "property": "band gap", "method": {"name": "HSE06, without phonons or spin–orbit coupling", "program": "dft", "known_error": "In our tests on 44 magnetic insulators of 3d metals, HSE06 missed the measured gap, mostly an edge of absorption, by 0.7 eV on average, and was usually too wide."}, "notes": ["The least direct gap is taken within one spin.", "HSE06 can open a false gap in a magnetic chalcogenide, pnictide or intermetallic compound of V, Cr, Fe, Co or Ni that is really a metal, or make a real gap far too wide: in one of our tests three times the measured one.", "The remaining notes are on the crystal's structure and ground state.", "r²SCAN+rVV10 can choose the wrong magnetic order, or give one to a crystal that really has none."], "caution": "The crystal's structure or ground state is in some doubt; see the notes after the results.", "structure": {"cell": {"a": 3.269, "c": 19.658}, "sites": [["V", "1a", 0, 0, 0], ["V", "1b", "1/3", "2/3", 0.33], ["Mo", "1a", 0, 0, 0.6508], ["Se", "1a", 0, 0, 0.2486], ["Se", "1a", 0, 0, 0.4112], ["Se", "1b", "1/3", "2/3", 0.0814], ["Se", "1b", "1/3", "2/3", 0.9187], ["S", "1b", "1/3", "2/3", 0.5731], ["S", "1b", "1/3", "2/3", 0.7284]], "relaxed_in": "r²SCAN+rVV10", "starting_structure": "a calculated one from the Alexandria database"}, "values": {"band_gap_eV": 0.86, "gap_type": "indirect", "valence_top_at": "Γ", "conduction_bottom_at": "H", "least_direct_gap_eV": 1.16, "least_direct_gap_at": "H"}, "ground_state": {"method": "r²SCAN+rVV10", "program": "dft", "energy_above_hull_meV_per_atom": 35, "band_gap_eV": 0.27, "magnetic_order": "ferrimagnetic", "kind_of_order_is_decided_in_this_method": false}, "notes_on_the_results": {"notes": ["Both edges belong to the spin of the negative moments.", "The remaining notes are on the crystal's structure and ground state.", "The magnetic order is undecided, since the lowest states are too close to rank with confidence. Its opposed V moments are equal, as in an antiferromagnet, and it counts as ferrimagnetic only because no symmetry relates their sites.", "The gap depends on the order: in r²SCAN+rVV10 and on the same k-points, another state, with a net moment of 2.0 μB per formula unit, has a gap that is 0.07 eV narrower.", "Calculated moments can open a gap as narrow as this crystal's in one that is really a metal, as r²SCAN's do in TaSe₂, though a real gap may also be wider."]}, "run_times": {"this_property": ["HSE06 single point with band energies (9 atoms, 98 k-points, bands at 5 k-points, spin-polarised): 1.7 min on 16 vCPUs (AMD EPYC).", "PBEsol+U single point, 4 runs (9 atoms, 25 k-points, spin-polarised): 8 to 22 s each on 4 vCPUs (AMD EPYC), summing to 59 s.", "PBEsol+U search for the lowest filling of the orbitals (9 atoms, 25 k-points, spin-polarised, light settings): 50 s on 4 vCPUs (AMD EPYC).", "HSE06 single point with band energies (9 atoms, 98 k-points, bands at 5 k-points, spin-polarised): 3.2 min on 16 vCPUs (AMD EPYC).", "Together these used 86 vCPU-minutes."]}}